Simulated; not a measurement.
{"formula": "AgAlO2", "space_group": "R-3m", "property": "point defect", "of": {"defect": "Sm on Ag's site"}, "method": {"name": "HSE06 supercell at one k-point, with the atoms held where r²SCAN left them after a search in PBEsol, and corrected for its size, with the 4f electrons of Sm held in the core, as many as Sm³⁺ has", "program": "VASP 6.6.1, with our DFT code for the band gap and the permittivities, and pydefect 0.10.1 for the correction", "known_error": "This sort of defect wasn't checked systematically, but donors' levels deeper than 0.1 eV were 0.3 eV from measured ones on average, and anion vacancies' 0.5 eV; any level at which the 4f shell of Sm gains or loses an electron is missing, and so is any charge that needs one."}, "notes": ["Charges from +2 to 0 were calculated, in a supercell of 72 atoms whose images lie 9.5 Å apart. There, at one mean-value k-point, away from Γ, VASP relaxed eight defect structures with PBEsol, and then, with r²SCAN, the best at each charge that the defect held. A relaxation stops, often at its first step in the second functional, once it is predicted to gain under 4 meV more in the first or 8 meV in the second, and that gain is counted. One that runs out of steps may have up to 50 meV left. The size correction (after Kumagai and Oba) uses a static permittivity of 8.1 to 11.0 by axis.", "Only the nearest neighbours are listed, so longer bonds may be left out.", "The remaining notes are on the crystal's structure and ground state.", "r²SCAN puts Cu's and Ag's filled d levels too high, so such a compound's gap is typically 0.8 to 1.5 eV too narrow, and can close."], "caution": "Some of these results are doubtful; see the notes after them.", "values": {"host_band_gap_eV": 2.8, "stable_charges": [2, 1, 0], "further_charges_may_be_stable": true, "transition_levels": [{"charges": "+2/+1", "above_valence_band_eV": 2.03, "below_conduction_band_eV": 0.78}, {"charges": "+1/0", "above_valence_band_eV": 2.59, "below_conduction_band_eV": 0.21}]}, "structure": {"cell": {"a": 2.88, "c": 18.39}, "sites": [["Ag", "3a", 0, 0, 0], ["Al", "3b", 0, 0, 0.5], ["O", "6c", 0, 0, 0.1148]], "relaxed_in": "r²SCAN", "starting_structure": "a calculated one from the Materials Cloud three-dimensional crystals database, as copied in the data set Massive Atomic Diversity"}, "ground_state": {"method": "r²SCAN", "program": "our DFT code", "energy_above_hull_meV_per_atom": 0, "magnetic_order": "none"}, "notes_on_the_results": {"notes": ["VASP then ran HSE06 on three of the defect's structures and on the perfect cell, with the atoms held. Those are the states that were stable in r²SCAN or might become so, and the hybrid hasn't tested any other charge. The valence-band top is the perfect cell's highest level, moved by r²SCAN's step from its k-point to the true top, and the gap of 2.8 eV is HSE06's by our DFT code.", "As the Fermi level rises through the gap, the defect's charge goes from +2 to +1, then 0. (+2/+1) lies 2.03 eV above the valence-band top and 0.78 eV below the conduction-band bottom. (+1/0) lies 2.59 eV above the valence-band top and 0.21 eV below the conduction-band bottom. No negative state was found to be stable in the gap.", "Counting from the valence-band top, the study from r²SCAN's energies, in the same gap, has (+2/+1) at 2.08 eV; (+1/0) at 2.53 eV. Not all of that study's levels are settled.", "At a charge of +2, it has 2 O at 2.17 Å, where Ag had 2 O at 2.11 Å. At a charge of +1, with one unpaired electron and 38% of the atoms' spin on one Sm and two Ag, it has 2 O at 2.21 Å, where Ag had 2 O at 2.11 Å. At a charge of 0, it has 2 O at 2.22 Å, where Ag had 2 O at 2.11 Å.", "The 4f electrons of Sm are held in the core, so any band edge, level or trapping that they would bring is left out. No run was made at a negative charge, since the search stops where PBEsol shows no level of the defect's own for more electrons, so such a state isn't ruled out.", "HSE06 often makes so wide a gap too narrow, by a few tenths of an eV or, in the widest, by over 2 eV, so levels may lie further from one edge or both than is given, and one just inside the true gap may be missed."]}, "run_times": {"this_property": ["Our DFT code, r²SCAN single point (4 atoms, 256 k-points): 3 s on 4 vCPUs (AMD EPYC).", "Our DFT code, HSE06 single point with band energies (4 atoms, 256 k-points, bands at 2 k-points): 15 s on 16 vCPUs (AMD EPYC).", "Our DFT code, r²SCAN single point with band energies (4 atoms, 400 k-points, bands at 4 k-points): 5 s on 4 vCPUs (AMD EPYC).", "Our DFT code, r²SCAN DFPT Γ-point phonons, permittivity and Born charges with their ground state (4 atoms, 256 k-points, 256-point k-mesh for the density and further k-points of its own for the field's response): 12 s on 4 vCPUs (AMD EPYC).", "pydefect, finite-size charge corrections, 7 runs: 2 to 3 s each on 4 vCPUs, summing to 16 s.", "Its runs, timed or not, include those on the perfect crystal, and the semilocal search for the defect's structures."]}}